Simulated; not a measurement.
{"formula": "SrMg2ZnGa", "space_group": "I4mm", "property": "relaxed structure and formation energy", "method": {"name": "r²SCAN", "program": "dft", "known_error": "On alloys and other crystals with few anions or none in our tests, it missed measured formation enthalpies by 0.05 eV per atom and volumes by 1.5% on average. Its competing phases and elements may have used any of our builds. Put on one zero, their energies agreed within 0.13 meV per atom in nine of ten, but about one magnetic run in fifty ended in another state."}, "notes": ["A learned potential took the relaxation's first steps, and DFT finished it. No distortion of lower symmetry was looked for, except any that an order of spins or orbitals brings, so the crystal may be unstable against one.", "The hull is built from a list of measured and predicted phases of these elements, in the same method. Most of those were relaxed by a learned potential and then loosely by DFT, which in a few left the potential's cell as it was.", "The states at the Fermi level are averaged over about 0.1 eV.", "Our list of phases has no other structure of this formula, so none was compared."], "values": {"formation_energy_eV_per_atom": -0.277, "energy_above_hull_meV_per_atom": 9, "cohesive_energy_eV_per_atom": 2.18, "band_gap_eV": 0.0, "states_at_fermi_level_per_eV_per_atom": 0.63, "unenhanced_sommerfeld_coefficient_mJ_per_K2_per_mol_of_atoms": 1.49, "density_g_per_cm3": 3.74, "volume_Å3_per_atom": 24.09, "magnetic_order": "none", "dimensions_of_bonding": 3, "is_polar": true, "nearest_neighbours_Å": {"Zn–Ga": 2.51, "Mg–Ga": 2.8, "Sr–Ga": 3.44}, "neighbours": {"Sr": "4 Ga at 3.44 Å, 4 Zn at 3.45 Å and 8 Mg (4 at 3.67 and 4 at 3.73 Å)", "Mg": "2 Ga at 2.80 Å, 2 Zn at 2.83 Å, 4 Mg at 3.21 Å and 4 Sr (2 at 3.67 and 2 at 3.73 Å) [distorted cuboctahedron]", "Zn": "1 Ga at 2.51 Å, 4 Mg at 2.83 Å and 4 Sr at 3.45 Å", "Ga": "1 Zn at 2.51 Å, 4 Mg at 2.80 Å and 4 Sr at 3.44 Å"}, "lowest_mixture_of_other_formulas": [{"formula": "SrMgGa", "space_group": "P4/nmm", "share_of_atoms": 0.293, "formation_energy_eV_per_atom": -0.382, "structure_is_from": "Alexandria"}, {"formula": "SrMg2Ga2", "space_group": "I4/mmm", "share_of_atoms": 0.256, "formation_energy_eV_per_atom": -0.39, "structure_is_from": "OQMD"}, {"formula": "SrMgZn5", "space_group": "Pnma", "share_of_atoms": 0.228, "formation_energy_eV_per_atom": -0.232, "structure_is_by_analogy": true}, {"formula": "SrMg9Zn2", "space_group": "I4_1/amd", "share_of_atoms": 0.223, "formation_energy_eV_per_atom": -0.096, "structure_is_from": "Alexandria"}], "energy_above_that_mixture_meV_per_atom": 9}, "structure": {"cell": {"a": 4.543, "c": 11.67}, "sites": [["Sr", "2a", 0, 0, 0], ["Mg", "4b", 0, 0.5, 0.2465], ["Zn", "2a", 0, 0, 0.3915], ["Ga", "2a", 0, 0, 0.6062]], "relaxed_in": "r²SCAN", "before_relaxation": {"source": "a calculated one from the Open Quantum Materials Database", "space_group": "I4mm", "cell": {"a": 4.504, "c": 12}, "sites": [["Sr", "2a", 0, 0, 0], ["Mg", "4b", 0, 0.5, 0.2486], ["Zn", "2a", 0, 0, 0.3923], ["Ga", "2a", 0, 0, 0.6056]]}}, "notes_on_the_results": {"notes": ["The formation energy is relative to fcc Sr (ferromagnetic in r²SCAN, unlike the real metal; the moments lower that metal by about 8 meV per Sr atom), hcp Mg, hcp Zn and α-Ga.", "No moments survive from a start with parallel spins."]}, "run_times": {"relaxation_and_ground_state": ["The learned potential PET-MAD, first guess at the structure, which DFT may not use (5 atoms): 17 s on 4 vCPUs (AMD EPYC).", "r²SCAN single point, 4 runs (5 atoms): from 9 s (75 k-points, spin-polarised) to 14 s (864 k-points) on 4 vCPUs (AMD EPYC), summing to 42 s.", "r²SCAN relaxation (5 atoms, 288 k-points, 5 steps): 14 s on 4 vCPUs (AMD EPYC).", "r²SCAN relaxation (5 atoms, 864 k-points, 6 steps): 12 s on 16 vCPUs (AMD EPYC).", "r²SCAN single point with band energies (5 atoms, 400 k-points, bands at 153 k-points): 26 s on 4 vCPUs (AMD EPYC).", "Together these used 9.8 vCPU-minutes."]}}